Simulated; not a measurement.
{"formula": "Ba2Rh3PtSb4", "space_group": "P-4m2", "property": "Mössbauer parameters", "of": {"nucleus": "121Sb"}, "method": {"name": "r²SCAN", "program": "dft", "known_error": "In our tests its isomer shifts missed 16 measured ones by 0.5 mm/s on average, and its quadrupole couplings missed 83 measured ones of various elements, three of them Sb's, by 10% in the median."}, "notes": ["The parameters are for atoms at rest. Velocities are for the γ ray of 37.13 keV. The coupling is eQVzz, for the ground level's tabulated quadrupole moment Q of −543 mb (Stone, IAEA, INDC(NDS)-0833, 2021). A site's number counts its element's sites in the structure's order.", "The isomer shift is against InSb, from the density at the nucleus by a straight line that is fitted to the measured shifts of 16 sites. In our tests that line put InSb itself at +0.47 mm/s, and not at zero. How well it ranks similar crystals hasn't been tested.", "Spin–orbit coupling is left out, which can move the gradients at and beside Pt and Sb. In our tests it moved some heavy elements' by next to nothing, and Bi's in Bi₂Se₃ by over half."], "structure": {"cell": {"a": 4.724, "c": 10.517}, "sites": [["Ba", "2g", 0, 0.5, 0.2495], ["Rh", "1a", 0, 0, 0], ["Rh", "2g", 0, 0.5, 0.6178], ["Pt", "1b", 0.5, 0.5, 0], ["Sb", "1c", 0.5, 0.5, 0.5], ["Sb", "1d", 0, 0, 0.5], ["Sb", "2g", 0, 0.5, 0.8751]], "relaxed_in": "r²SCAN", "starting_structure": "a calculated one from the Alexandria database"}, "values": {"sites": {"Sb1": {"isomer_shift_mm_per_s": 0.93, "quadrupole_coupling_mm_per_s": 8.67, "Vzz_1e21_V_per_m2": -19.8, "asymmetry": 0, "Vzz_axis": "along c"}, "Sb2": {"isomer_shift_mm_per_s": 0.92, "quadrupole_coupling_mm_per_s": 8.8, "Vzz_1e21_V_per_m2": -20.1, "asymmetry": 0, "Vzz_axis": "along c"}, "Sb3": {"isomer_shift_mm_per_s": 1.21, "quadrupole_coupling_mm_per_s": -1.88, "Vzz_1e21_V_per_m2": 4.28, "asymmetry": 0.46, "Vzz_axis": "at right angles to c"}}, "mean_isomer_shift_mm_per_s": 1.07}, "ground_state": {"method": "r²SCAN", "program": "dft", "energy_above_hull_meV_per_atom": 43, "magnetic_order": "none"}, "notes_on_the_results": {"notes": ["By Löwdin's projections, Sb1's valence shell holds 1.53 s and 3.29 p electrons, of which the p orbital along the axis of Vzz holds 1.24 electrons, and the two across it 1.03 each on average; Sb2's valence shell holds 1.53 s and 3.30 p electrons, of which the p orbital along the axis of Vzz holds 1.24 electrons, and the two across it 1.03 each on average; Sb3's valence shell holds 1.53 s and 3.36 p electrons, of which the p orbital along the axis of Vzz holds 1.12 electrons, and the two across it 1.12 each on average. These counts move charge from anions to cations, so they compare only between sites with like neighbours, and to about 0.03 electron. In our tests such counts followed large changes of a gradient, but not always those of about 10%. In a few test crystals an s electron was worth about −19 mm/s of shift, and a p electron +1."]}, "run_times": {"this_property": ["r²SCAN single point with electric field gradients (10 atoms, 1,690 k-points): 30 s on 16 vCPUs (AMD EPYC).", "r²SCAN single point with electric field gradients (10 atoms, 768 k-points): 62 s on 4 vCPUs (AMD EPYC).", "r²SCAN single point (10 atoms, 384 k-points): 51 s on 4 vCPUs (AMD EPYC).", "Together these used 16 vCPU-minutes."]}}